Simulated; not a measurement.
{"material": "amorphous Si₆₃Al₂₁Y₁₀B₆ oxynitride with 46% N", "family": "silicate glasses and oxynitrides", "design": {"base": "Si", "second": "Y", "second_percent": 10, "third": "B", "third_percent": 6, "fourth": "Al", "fourth_percent": 21, "nitrogen": 46}, "nominal_atomic_percent": {"Al": 8.48, "B": 2.42, "N": 27.42, "O": 32.19, "Si": 25.45, "Y": 4.04}, "method": "One cell of this glass, which learned potentials quenched from the melt and DFT then relaxed. One cell's values scatter about the glass's. Springs kept the hot anions from pairing. So fast a quench leaves more disorder than a real glass has, and the composition may really crystallise or unmix. VASP then calculated the cells in r²SCAN+rVV10 at one k-point, without spin. A cell counts as relaxed if no force is over 0.15 eV/Å. A learned potential proposes how the ions follow a strain or a field, and directions in which it slides are pinned. That can leave one cell's modulus a fifth too high. The moduli are Voigt's averages, an upper bound. Neighbours are counted within 1.32 times the cation's usual distance to its three nearest anions, and their means are over the cations. The mean bond length averages each kind of bond's median. The formation energy is from the elements' crystals and molecules, whose runs had their own cutoff and k-meshes, with no correction. The electrons' responses are plain r²SCAN's. The spectrum is of independent electrons on a finer mesh, with the empty bands raised by HSE06's shift. Tauc's line is fitted where α is 30,000 to 200,000 per cm, and no gap is given where it ends well below the cells' lowest transitions. The index is at 633 nm, from ε∞ in a finite field, with that spectrum's dispersion.", "check_against_measurements": {"summary": "Against measurements on dense films and bulk glasses of oxides and oxynitrides, this method's mean error, and its root-mean-square error in a change, were: density 1% low and 5% (45 cases); Young's modulus 18% low and 21% (29 cases); index 1% high and 3% (34 cases); dielectric constant κ 3% low and 37% (76 cases); Tauc gap 13% low and 23% (31 cases, and 1 with no value). Over amorphous materials of all sorts, they were 1% high and 2% for 50 bond lengths, and 1% high and 13% for 53 coordination numbers. No formation energy or thermal conductivity was compared.", "properties": {"density": {"bar": "met", "least_change_taken_as_resolved": "12%"}, "Young's modulus": {"bar": "missed, with an error in a change of 21% (23% among films), against a bar of 11% and 64% for predicting no change", "least_change_taken_as_resolved": "26%"}, "refractive index": {"bar": "missed, with an error in a change of 4.1% among films, against a bar of 3.5% and 19% for predicting no change", "least_change_taken_as_resolved": "7%"}, "dielectric constant κ": {"bar": "missed, with an error in a change of 37% (45% among films), against a bar of 15% and 90% for predicting no change", "least_change_taken_as_resolved": "45%"}, "Tauc gap": {"bar": "missed, with an error in a change of 23%, against a bar of 9% and 39% for predicting no change", "least_change_taken_as_resolved": "26%"}, "mean bond length": {"bar": "missed, with an error in a change of 2.7% among films, against a bar of 2% and 22% for predicting no change", "least_change_taken_as_resolved": "4%"}, "mean coordination number": {"bar": "missed, with an error in a change of 13% (15% among films), against a bar of 10% and 69% for predicting no change", "least_change_taken_as_resolved": "17%"}}}, "caution": "Some of these results are doubtful; see the notes after them.", "atoms_in_the_cell": {"Al": 8, "B": 3, "N": 27, "O": 32, "Si": 25, "Y": 4}, "density_g_per_cm3": 2.863, "youngs_modulus_gpa": 136.874, "mean_coordination": 4.15, "mean_bond_length_angstrom": 1.803, "formation_energy_ev_per_atom": -2.131, "static_dielectric_constant": 6.973, "refractive_index": 1.764, "tauc_gap_ev": 4.804, "bulk_modulus_gpa": 100.834, "shear_modulus_gpa": 53.728, "electronic_dielectric_constant": 3.042, "hse06_gap_between_levels_at_gamma_ev": 3.856, "failures": [], "structure_from_the_learned_potential": {"cubic_cell_side_angstrom": 10.853, "positions_angstrom": {"Al": [[10.14, 4.945, 7.025], [8.183, 8.083, 9.976], [5.331, 5.198, 4.096], [2.418, 6.756, 10.469], [8.991, 7.466, 6.942], [0.1, 7.274, 9.313], [9.129, 6.694, 1.65], [2.966, 0.754, 5.719]], "B": [[9.879, 9.491, 7.899], [6.562, 2.8, 3.544], [10.798, 8.335, 0.479]], "N": [[6.25, 1.532, 3.48], [1.253, 7.757, 3.985], [4.104, 8.589, 4.409], [9.765, 7.413, 0.002], [6.106, 8.788, 6.423], [9.955, 10.503, 6.835], [10.809, 5.245, 5.285], [2.934, 4.354, 7.718], [7.402, 6.012, 1.541], [7.475, 6.44, 6.841], [7.328, 6.443, 9.626], [6.789, 4.113, 3.572], [7.234, 0.877, 0.076], [1.242, 8.118, 10.823], [3.761, 3.204, 1.504], [5.25, 4.919, 0.02], [2.113, 2.991, 9.701], [1.84, 10.118, 5.441], [9.562, 2.344, 10.05], [10.247, 7.813, 5.658], [8.405, 10.825, 2.486], [0.17, 3.71, 7.959], [9.502, 5.084, 2.664], [8.529, 8.841, 8.19], [4.541, 2.539, 9.469], [5.934, 9.186, 9.149], [0.493, 0.914, 2.322]], "O": [[2.76, 5.702, 0.901], [2.683, 9.912, 2.724], [8.203, 0.76, 5.128], [4.07, 4.693, 5.19], [10.347, 9.942, 4.036], [3.832, 9.504, 10.614], [1.266, 5.82, 9.428], [7.112, 3.277, 9.946], [6.092, 6.729, 4.568], [2.146, 6.447, 6.278], [5.747, 10.255, 1.645], [10.575, 9.532, 1.267], [4.679, 5.737, 2.567], [7.226, 0.169, 7.499], [3.332, 0.99, 0.423], [0.203, 1.357, 5.055], [3.052, 1.562, 7.267], [0.677, 3.384, 3.447], [4.603, 0.213, 5.418], [8.05, 3.132, 1.451], [6.491, 9.779, 4.096], [8.637, 4.418, 8.001], [9.387, 7.841, 2.929], [10.143, 6.492, 7.886], [8.967, 2.133, 7.269], [5.957, 4.574, 8.21], [7.778, 9.029, 0.543], [0.063, 8.919, 8.514], [2.594, 1.662, 4.143], [4.687, 6.504, 6.849], [5.472, 7.535, 0.44], [3.727, 7.209, 9.41]], "Si": [[0.225, 10.637, 5.52], [4.064, 4.869, 1.306], [5.208, 9.589, 5.198], [6.046, 7.083, 6.184], [9.591, 2.972, 8.56], [7.913, 4.523, 2.263], [3.478, 5.46, 6.504], [7.382, 0.295, 3.824], [7.335, 10.462, 1.137], [4.729, 8.32, 9.968], [8.107, 2.328, 10.829], [8.569, 0.709, 6.71], [5.659, 3.826, 9.63], [6.884, 9.44, 7.806], [10.575, 4.59, 3.79], [0.997, 1.792, 3.657], [0.823, 6.788, 5.417], [3.245, 2.768, 8.301], [3.288, 2.583, 0.008], [7.34, 5.46, 8.224], [2.484, 9.053, 4.157], [1.494, 4.31, 8.779], [10.419, 8.264, 4.048], [6.407, 6.153, 0.159], [10.114, 10.663, 2.424]], "Y": [[5.259, 0.331, 10.068], [5.543, 8.029, 2.676], [1.91, 10.163, 0.737], [4.162, 1.077, 2.615]]}}, "structure_relaxed_by_dft": {"cubic_cell_side_angstrom": 10.84, "positions_angstrom": {"Al": [[10.122, 4.939, 7.016], [8.168, 8.063, 9.966], [5.325, 5.196, 4.092], [2.409, 6.753, 10.46], [8.981, 7.455, 6.926], [0.098, 7.258, 9.303], [9.103, 6.683, 1.646], [2.967, 0.752, 5.72]], "B": [[9.875, 9.48, 7.894], [6.55, 2.799, 3.546], [10.781, 8.317, 0.487]], "N": [[6.235, 1.532, 3.465], [1.254, 7.743, 3.972], [4.113, 8.582, 4.377], [9.745, 7.399, 0.001], [6.116, 8.773, 6.405], [9.94, 10.486, 6.826], [10.783, 5.248, 5.283], [2.936, 4.358, 7.715], [7.377, 6.004, 1.541], [7.476, 6.415, 6.825], [7.301, 6.435, 9.612], [6.79, 4.112, 3.593], [7.243, 0.87, 0.054], [1.235, 8.108, 10.819], [3.744, 3.201, 1.518], [5.23, 4.901, 0.018], [2.114, 3.01, 9.699], [1.845, 10.103, 5.421], [9.572, 2.364, 10.06], [10.242, 7.82, 5.652], [8.396, 10.817, 2.483], [0.172, 3.706, 7.946], [9.484, 5.076, 2.659], [8.518, 8.822, 8.186], [4.54, 2.52, 9.467], [5.912, 9.175, 9.129], [0.502, 0.918, 2.324]], "O": [[2.743, 5.699, 0.911], [2.676, 9.89, 2.698], [8.199, 0.775, 5.12], [4.058, 4.694, 5.177], [10.334, 9.935, 4.031], [3.812, 9.489, 10.597], [1.266, 5.82, 9.413], [7.116, 3.28, 9.937], [6.098, 6.723, 4.554], [2.138, 6.447, 6.282], [5.736, 10.251, 1.621], [10.555, 9.528, 1.264], [4.684, 5.731, 2.558], [7.224, 0.167, 7.493], [3.319, 0.988, 0.425], [0.2, 1.359, 5.051], [3.043, 1.565, 7.264], [0.696, 3.391, 3.452], [4.604, 0.208, 5.422], [8.024, 3.121, 1.462], [6.497, 9.769, 4.086], [8.628, 4.407, 7.999], [9.374, 7.833, 2.919], [10.127, 6.484, 7.878], [8.965, 2.13, 7.27], [5.949, 4.551, 8.193], [7.75, 9.005, 0.547], [0.075, 8.904, 8.506], [2.599, 1.656, 4.146], [4.688, 6.502, 6.839], [5.45, 7.522, 0.434], [3.709, 7.193, 9.388]], "Si": [[0.232, 10.622, 5.517], [4.049, 4.861, 1.31], [5.208, 9.572, 5.185], [6.052, 7.07, 6.171], [9.585, 2.976, 8.557], [7.893, 4.517, 2.269], [3.474, 5.457, 6.501], [7.371, 0.309, 3.818], [7.335, 10.453, 1.129], [4.709, 8.307, 9.946], [8.107, 2.327, 10.822], [8.563, 0.71, 6.704], [5.655, 3.807, 9.62], [6.876, 9.424, 7.797], [10.56, 4.584, 3.787], [1.004, 1.798, 3.658], [0.823, 6.784, 5.408], [3.248, 2.769, 8.298], [3.273, 2.583, 0.021], [7.327, 5.446, 8.215], [2.49, 9.037, 4.137], [1.489, 4.31, 8.766], [10.409, 8.257, 4.038], [6.383, 6.136, 0.158], [10.104, 10.66, 2.419]], "Y": [[5.249, 0.323, 10.076], [5.575, 8.016, 2.654], [1.886, 10.165, 0.715], [4.149, 1.047, 2.613]]}}, "notes_on_the_results": {"known_limit": "Over the 6 cells of amorphous Si₆₃Al₂₁Y₁₀B₆ oxynitride with 46% N, 4 of the 15 B atoms have only two neighbours. The learned potential's fast quench often leaves such atoms, so boron's coordination here, and the properties that depend on it, needn't be a real glass's."}, "run_times": ["melt and quench on the learned potential PET-MAD-S 1.6 (with VASP's single points, to correct its pressure), 6 runs (99 to 104 atoms): 4,970 to 6,312 s each on 4 vCPUs (AMD EPYC).", "r²SCAN+rVV10 relaxation in VASP, 6 runs (99 to 104 atoms): 220 to 510 s each on 16 vCPUs (AMD EPYC, Intel Xeon).", "r²SCAN response to a field in VASP, 4 runs (99 to 104 atoms): 779 to 1,923 s each on 16 vCPUs (AMD EPYC, Intel Xeon).", "r²SCAN+rVV10 force constants in VASP, 4 runs (99 to 104 atoms): 449 to 936 s each on 16 vCPUs (AMD EPYC).", "r²SCAN+rVV10 elastic constants in VASP, 6 runs (99 to 104 atoms): 577 to 1,090 s each on 16 vCPUs (AMD EPYC, Intel Xeon).", "HSE06 levels in VASP, 4 runs (99 to 104 atoms): 141 to 313 s each on 16 vCPUs (AMD EPYC).", "r²SCAN optical spectrum in VASP, 4 runs (99 to 104 atoms): 543 to 1,032 s each on 16 vCPUs (AMD EPYC)."]}